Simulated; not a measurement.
{"formula": "CuAu2F6", "space_group": "C2/c", "property": "altermagnetism and spin splitting", "method": {"name": "r²SCAN", "program": "dft", "known_error": "Its classing of a given order agreed with a second analysis for all 137 antiferromagnets in our tests, so it is as sure as the calculated order and structure."}, "notes": ["These values belong to the calculated collinear order, which may well not be the real one, and another order would have others.", "The values leave out spin–orbit coupling.", "The remaining notes are on the crystal's structure and ground state.", "r²SCAN can choose the wrong magnetic order, or give one to a crystal that really has none."], "caution": "The crystal's structure or ground state is in some doubt; see the notes after the results.", "structure": {"cell": {"a": 9.628, "b": 10.888, "c": 5.513, "beta": 114.1}, "sites": [["Cu", "4e", 0, 0.071, 0.25], ["Au", "8f", 0.1371, 0.3906, 0.2782], ["F", "8f", 0.1144, 0.0705, 0.6222], ["F", "8f", 0.1356, 0.2118, 0.2289], ["F", "8f", 0.1469, 0.4335, 0.8212]], "relaxed_in": "r²SCAN", "starting_structure": "a calculated one from the Alexandria database"}, "values": {"is_altermagnet": false, "largest_spin_moment_within_a_sphere_μB": 0.77}, "ground_state": {"method": "r²SCAN", "program": "dft", "energy_above_hull_meV_per_atom": 76, "magnetic_order": "antiferromagnetic"}, "notes_on_the_results": {"notes": ["In the calculated order, spins are opposed in all of the Cu–Cu pairs at 3.16 Å. The real crystal's pattern can be another.", "It isn't an altermagnet, since an inversion takes one spin's atoms to the other's, which makes the two spins' bands the same at every k-point. None of the orders that were searched is one.", "The remaining notes are on the crystal's structure and ground state.", "Without a U, the gap in r²SCAN of a compound with moments on an open d shell can be several times too narrow."]}}